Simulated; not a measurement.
{"material": "amorphous TaYO₄ on monolayer WSe₂", "family": "amorphous insulators on monolayer channels", "design": {"channel": "WSe2", "host": "Y", "guest": "Ta", "share": 0.5, "nitrogen": 0}, "what": "one periodic stack of amorphous TaYO₄ and monolayer WSe₂, with two interfaces", "formula": "Ta19W12Y19H8O80Se24", "method": "A stack is periodic, with one perfect trigonal prismatic sheet of 12 formula units between the two faces of a film of the insulator. The film was melted and quenched alone by the learned potential PET-MAD, with every mass set to 25 u, and four hydrogens on each face, which extra anions balance (two H₂O in an oxide). Restraints kept it within 21 Å, the anions apart, and each hydrogen on an anion near its face. That potential, with D3's dispersion, laid the sheet on the film and set the stack's height. Then r²SCAN+rVV10 relaxed its atoms for up to about eight steps at Γ, and r²SCAN at one other k-point lined up the sheet and the film's middle by the potentials at their atoms. The insulator's edges are medians over 6 cells of the glass alone, which PET-MAD quenched and r²SCAN relaxed. They are from PBE0 with 1/ε∞ of exact exchange, in one snapshot of PET-MAD's zero-point and 300 K vibrations. The sheet is cut from the 2H crystal, as r²SCAN+rVV10 relaxes that. Its edges are the free sheet's in HSE06, each moved as spin–orbit coupling moves r²SCAN's. The code is our DFT code, but for the crystal, the spin–orbit shifts and the glass's ε∞, which are VASP's.", "check_against_measurements": {"summary": "This method failed its check, against 20 barriers for holes by photoemission on MoS₂ and WS₂ of one or more layers. A change of insulator was 1.31 eV off (root mean square), where 0.5 was allowed and predicting no change gives 1.28. The values were 1.0 eV off, and the worst, one each of TiO₂ and ZnO, 2.5 eV. Three changes of channel on silica were 0.95 eV off, against 0.57. Six conduction edges by internal photoemission were from 0.4 eV too low to 1.4 eV too high. These figures are from before hydrogen was tethered to the anions in the melt. The channel's gap, which the barrier for electrons subtracts, is unchecked, as are the density, the permittivity and the bonds.", "properties": {}}, "caveats": ["The barriers rest on the dipoles of the film's faces, which the potential and the assumed amount of hydrogen set, and the standard errors leave that out. The potential feels no long-range field, and nothing keeps a film unpolarised. So a stack's barriers are for the film's middle, between faces whose own can differ by 2 eV. An insulator that is grown on a sheet may meet it quite differently, and its screening of the sheet's gap isn't included.", "A stack has a gap if r²SCAN gives it over 0.3 eV at its one k-point. The others are averaged in, and the mean is unsound if they are the majority.", "By our own rule, a cell is partly crystallised if its cations' strongest Bragg peak is over half a perfect crystal's. Glassy ones have 0.15 to 0.4 of it, and some lie between.", "The hybrid's gaps of these glasses can miss those of real films by about 2 eV either way. Silica's is 9.9 eV against a measured 8.9 (Afanas'ev and Stesmans, 2000).", "The quick quench leaves defects in some films, such as molecules of water, or silicon with under four anions."], "this_stack": {"electron_barrier_ev": 1.544, "hole_barrier_ev": 2.626, "r2scan_gap_at_one_k_point_ev": 2.266}, "mean_of_all_stacks": {"electron_barrier_ev": 1.547, "hole_barrier_ev": 2.622, "percent_with_a_gap": 100.0}, "partly_crystallised": false, "strongest_bragg_peak_of_the_cations": 0.271, "closest_pair_across_without_hydrogen": {"atoms": "Se–O", "angstrom": 2.96}, "hydrogens_on_no_anion": 0, "oxygens_with_two_or_more_hydrogens": 1, "quench_ps": 14.7, "structure_from_learned_potential": {"lattice_angstrom": [[11.424, 0.0, 0.0], [-5.712, 9.894, 0.0], [0.0, 0.0, 24.714]], "sites_fractional": [["W", 0.1873, 0.67, 0.0554], ["Se", 0.8528, 0.3365, 0.9877], ["Se", 0.8547, 0.3343, 0.1226], ["W", 0.3539, 0.0025, 0.055], ["Se", 0.0206, 0.6684, 0.9881], ["Se", 0.0213, 0.6708, 0.1231], ["W", 0.1883, 0.1687, 0.0537], ["Se", 0.8537, 0.8337, 0.9867], ["Se", 0.855, 0.8377, 0.1222], ["W", 0.3539, 0.5027, 0.0551], ["Se", 0.0215, 0.1697, 0.9861], ["Se", 0.0217, 0.1686, 0.1191], ["W", 0.5202, 0.8356, 0.0547], ["Se", 0.188, 0.5039, 0.9875], ["Se", 0.1857, 0.5016, 0.1221], ["W", 0.5201, 0.3349, 0.0559], ["Se", 0.1879, 0.0013, 0.9869], ["Se", 0.1872, 0.0032, 0.1219], ["W", 0.6878, 0.6707, 0.0556], ["Se", 0.356, 0.3371, 0.9877], ["Se", 0.3525, 0.3347, 0.1221], ["W", 0.8549, 0.0015, 0.0532], ["Se", 0.5208, 0.6689, 0.9879], ["Se", 0.52, 0.6695, 0.1225], ["W", 0.6872, 0.1696, 0.055], ["Se", 0.3538, 0.836, 0.9876], ["Se", 0.3547, 0.8366, 0.1225], ["W", 0.8554, 0.5026, 0.0562], ["Se", 0.5208, 0.1698, 0.9881], ["Se", 0.5206, 0.1684, 0.1228], ["W", 0.0207, 0.8359, 0.0549], ["Se", 0.6886, 0.5034, 0.9902], ["Se", 0.6872, 0.5027, 0.1231], ["W", 0.0203, 0.3361, 0.0539], ["Se", 0.6868, 0.0029, 0.987], ["Se", 0.6899, 0.0024, 0.1208], ["Ta", 0.8951, 0.3676, 0.7757], ["O", 0.9568, 0.4229, 0.3095], ["O", 0.6206, 0.0413, 0.5598], ["Y", 0.8265, 0.6354, 0.5324], ["Y", 0.0665, 0.6865, 0.6263], ["O", 0.2016, 0.155, 0.2548], ["O", 0.6539, 0.6411, 0.3394], ["O", 0.3474, 0.7864, 0.3692], ["O", 0.0536, 0.0054, 0.7416], ["O", 0.761, 0.9904, 0.6334], ["O", 0.5844, 0.0168, 0.2386], ["Y", 0.8201, 0.8108, 0.6534], ["O", 0.4647, 0.6251, 0.4127], ["O", 0.7967, 0.4753, 0.735], ["O", 0.3876, 0.6983, 0.7052], ["Ta", 0.6948, 0.8224, 0.3477], ["O", 0.0131, 0.0211, 0.6244], ["O", 0.1866, 0.2027, 0.5456], ["O", 0.007, 0.8091, 0.6758], ["O", 0.3074, 0.9805, 0.2817], ["O", 0.1015, 0.3987, 0.5526], ["Y", 0.2161, 0.8409, 0.5076], ["O", 0.0362, 0.091, 0.4406], ["O", 0.301, 0.2117, 0.6727], ["Y", 0.1603, 0.305, 0.4034], ["Y", 0.4542, 0.1535, 0.4438], ["O", 0.0393, 0.2009, 0.3303], ["O", 0.5988, 0.6244, 0.6617], ["O", 0.673, 0.1906, 0.4661], ["O", 0.291, 0.0147, 0.7557], ["O", 0.2366, 0.6681, 0.4635], ["Ta", 0.6689, 0.4371, 0.8081], ["O", 0.8582, 0.8437, 0.3939], ["Ta", 0.4197, 0.7763, 0.4386], ["O", 0.7647, 0.8274, 0.7331], ["Ta", 0.0129, 0.0676, 0.2777], ["O", 0.8211, 0.5874, 0.6221], ["Y", 0.4948, 0.967, 0.3239], ["Y", 0.1179, 0.609, 0.367], ["O", 0.2285, 0.6279, 0.6207], ["Ta", 0.6583, 0.8951, 0.5536], ["Y", 0.812, 0.6171, 0.3893], ["Ta", 0.1117, 0.1281, 0.6832], ["O", 0.5797, 0.0771, 0.865], ["Ta", 0.7861, 0.4254, 0.6613], ["O", 0.0053, 0.8871, 0.2562], ["O", 0.6824, 0.6063, 0.7982], ["O", 0.9505, 0.5567, 0.4246], ["O", 0.0308, 0.6625, 0.5388], ["O", 0.7094, 0.15, 0.3493], ["Ta", 0.0539, 0.9436, 0.4172], ["O", 0.0229, 0.7752, 0.7964], ["O", 0.2746, 0.8624, 0.5928], ["Ta", 0.4954, 0.5137, 0.4671], ["O", 0.4637, 0.3529, 0.4406], ["O", 0.3089, 0.4321, 0.626], ["O", 0.5403, 0.78, 0.3046], ["Y", 0.4446, 0.1548, 0.7053], ["O", 0.4938, 0.2047, 0.5341], ["O", 0.6262, 0.9078, 0.3979], ["O", 0.7958, 0.4122, 0.5332], ["O", 0.6914, 0.5986, 0.4636], ["O", 0.5485, 0.2875, 0.771], ["O", 0.5422, 0.7813, 0.4993], ["O", 0.1205, 0.6981, 0.2848], ["Y", 0.9852, 0.0207, 0.5337], ["O", 0.512, 0.8012, 0.6065], ["Y", 0.7066, 0.0268, 0.8262], ["O", 0.6946, 0.2723, 0.2475], ["O", 0.8231, 0.4296, 0.833], ["O", 0.2113, 0.779, 0.6994], ["O", 0.8754, 0.9862, 0.8554], ["O", 0.9974, 0.8519, 0.4897], ["O", 0.7104, 0.2477, 0.6224], ["O", 0.0734, 0.4799, 0.7626], ["Y", 0.4263, 0.5499, 0.3213], ["O", 0.1404, 0.0307, 0.3454], ["Y", 0.5523, 0.6894, 0.747], ["O", 0.4788, 0.2893, 0.2558], ["O", 0.6645, 0.9981, 0.7387], ["O", 0.9762, 0.1665, 0.2298], ["Y", 0.8022, 0.1225, 0.4287], ["O", 0.2849, 0.4305, 0.4728], ["Ta", 0.4634, 0.4463, 0.6635], ["O", 0.4248, 0.9328, 0.465], ["Y", 0.0013, 0.4713, 0.4944], ["O", 0.4677, 0.4905, 0.5424], ["O", 0.0715, 0.2611, 0.6933], ["O", 0.212, 0.4829, 0.3453], ["Ta", 0.3444, 0.1847, 0.3059], ["O", 0.5752, 0.3637, 0.6608], ["O", 0.78, 0.8133, 0.5637], ["Ta", 0.1286, 0.8643, 0.7376], ["O", 0.3373, 0.3222, 0.3446], ["O", 0.4479, 0.1345, 0.3554], ["Ta", 0.6898, 0.0803, 0.6729], ["O", 0.8219, 0.9477, 0.3005], ["Y", 0.8605, 0.8225, 0.8038], ["O", 0.8855, 0.2256, 0.8121], ["O", 0.788, 0.256, 0.713], ["O", 0.9864, 0.317, 0.4347], ["O", 0.9697, 0.477, 0.6568], ["O", 0.2322, 0.0026, 0.4478], ["O", 0.4977, 0.0064, 0.6668], ["Ta", 0.1248, 0.8582, 0.2976], ["O", 0.5695, 0.3852, 0.8741], ["Ta", 0.7678, 0.3183, 0.3152], ["O", 0.8089, 0.0284, 0.5077], ["Y", 0.1822, 0.4884, 0.6879], ["O", 0.3115, 0.4753, 0.2435], ["Ta", 0.2529, 0.3833, 0.549], ["O", 0.6047, 0.7952, 0.8286], ["Ta", 0.3685, 0.7973, 0.6449], ["Ta", 0.658, 0.2225, 0.5415], ["O", 0.0498, 0.7841, 0.3701], ["O", 0.7106, 0.4233, 0.3483], ["Y", 0.0958, 0.3695, 0.2709], ["O", 0.4108, 0.463, 0.7311], ["H", 0.6359, 0.1193, 0.2349], ["H", 0.3388, 0.4395, 0.2137], ["H", 0.6444, 0.9839, 0.2284], ["H", 0.5662, 0.292, 0.2484], ["H", 0.5294, 0.1231, 0.8679], ["H", 0.5687, 0.7456, 0.8617], ["H", 0.9573, 0.0724, 0.8571], ["H", 0.6018, 0.4285, 0.9088]]}, "structure_after_r2scan": {"lattice_angstrom": [[11.424, 0.0, 0.0], [-5.712, 9.894, 0.0], [0.0, 0.0, 24.714]], "sites_fractional": [["W", 0.1969, 0.6422, 0.048], ["Se", 0.8626, 0.3083, 0.9798], ["Se", 0.8636, 0.3077, 0.1158], ["W", 0.3636, 0.9751, 0.0481], ["Se", 0.0301, 0.641, 0.9803], ["Se", 0.0303, 0.6421, 0.1158], ["W", 0.1969, 0.1412, 0.0474], ["Se", 0.863, 0.8066, 0.9795], ["Se", 0.8639, 0.8093, 0.1153], ["W", 0.3627, 0.4744, 0.0483], ["Se", 0.0307, 0.1418, 0.9793], ["Se", 0.03, 0.1398, 0.1139], ["W", 0.5293, 0.8083, 0.0477], ["Se", 0.1965, 0.475, 0.9805], ["Se", 0.1943, 0.4736, 0.1154], ["W", 0.5294, 0.3084, 0.0487], ["Se", 0.197, 0.9743, 0.98], ["Se", 0.1963, 0.9748, 0.1155], ["W", 0.697, 0.6422, 0.0482], ["Se", 0.3633, 0.3088, 0.9807], ["Se", 0.3617, 0.3072, 0.1161], ["W", 0.8637, 0.9743, 0.0466], ["Se", 0.5294, 0.6409, 0.9806], ["Se", 0.53, 0.6421, 0.1156], ["W", 0.6963, 0.1425, 0.0478], ["Se", 0.3631, 0.8087, 0.9801], ["Se", 0.3638, 0.8086, 0.1158], ["W", 0.8641, 0.4745, 0.0483], ["Se", 0.5294, 0.1427, 0.9807], ["Se", 0.5298, 0.1418, 0.116], ["W", 0.0298, 0.8078, 0.0477], ["Se", 0.6975, 0.4753, 0.9814], ["Se", 0.6973, 0.4755, 0.116], ["W", 0.0288, 0.3071, 0.0474], ["Se", 0.6959, 0.9756, 0.9798], ["Se", 0.6979, 0.9752, 0.1146], ["Ta", 0.8856, 0.355, 0.7794], ["O", 0.9544, 0.4357, 0.3172], ["O", 0.6197, 0.047, 0.5653], ["Y", 0.8269, 0.6618, 0.5349], ["Y", 0.0637, 0.6974, 0.628], ["O", 0.2058, 0.1654, 0.2587], ["O", 0.6532, 0.6588, 0.3411], ["O", 0.3489, 0.7978, 0.3711], ["O", 0.0776, 0.0377, 0.7355], ["O", 0.753, 0.9849, 0.6385], ["O", 0.5907, 0.0317, 0.2407], ["Y", 0.8267, 0.8244, 0.659], ["O", 0.46, 0.6332, 0.4154], ["O", 0.7799, 0.4551, 0.7293], ["O", 0.382, 0.7002, 0.7067], ["Ta", 0.6984, 0.8415, 0.348], ["O", 0.0084, 0.0293, 0.6233], ["O", 0.181, 0.2194, 0.5511], ["O", 0.0168, 0.8293, 0.6757], ["O", 0.3101, 0.9929, 0.2865], ["O", 0.087, 0.4059, 0.5521], ["Y", 0.2156, 0.8498, 0.5108], ["O", 0.0378, 0.1069, 0.4431], ["O", 0.3084, 0.2402, 0.6618], ["Y", 0.1547, 0.3202, 0.4054], ["Y", 0.4531, 0.1639, 0.4494], ["O", 0.0434, 0.2168, 0.3301], ["O", 0.6006, 0.6525, 0.6624], ["O", 0.6794, 0.2152, 0.4757], ["O", 0.3056, 0.0339, 0.7387], ["O", 0.2372, 0.6811, 0.4648], ["Ta", 0.6412, 0.4125, 0.8019], ["O", 0.8601, 0.8615, 0.3946], ["Ta", 0.42, 0.787, 0.4404], ["O", 0.7804, 0.8221, 0.7423], ["Ta", 0.016, 0.0851, 0.2767], ["O", 0.8259, 0.6174, 0.6245], ["Y", 0.4923, 0.9797, 0.3253], ["Y", 0.1129, 0.6202, 0.3731], ["O", 0.2191, 0.6342, 0.6214], ["Ta", 0.6528, 0.8954, 0.5577], ["Y", 0.8083, 0.6334, 0.3919], ["Ta", 0.1208, 0.1504, 0.6768], ["O", 0.5864, 0.0762, 0.8581], ["Ta", 0.7785, 0.4404, 0.654], ["O", 0.0074, 0.9016, 0.2603], ["O", 0.6637, 0.585, 0.7978], ["O", 0.9386, 0.5661, 0.4302], ["O", 0.0252, 0.6715, 0.5398], ["O", 0.7013, 0.1632, 0.3559], ["Ta", 0.0555, 0.9588, 0.4198], ["O", 0.039, 0.8075, 0.7996], ["O", 0.2701, 0.8738, 0.5959], ["Ta", 0.4915, 0.5245, 0.4715], ["O", 0.4645, 0.3629, 0.4477], ["O", 0.3013, 0.4577, 0.6264], ["O", 0.5418, 0.7982, 0.3061], ["Y", 0.4512, 0.1718, 0.6829], ["O", 0.4772, 0.1943, 0.5422], ["O", 0.6274, 0.9189, 0.4006], ["O", 0.7844, 0.4148, 0.5539], ["O", 0.688, 0.6109, 0.4667], ["O", 0.5305, 0.2776, 0.7568], ["O", 0.5412, 0.7861, 0.501], ["O", 0.1173, 0.71, 0.2904], ["Y", 0.9829, 0.0356, 0.5353], ["O", 0.5006, 0.8027, 0.606], ["Y", 0.7192, 0.0217, 0.8296], ["O", 0.7018, 0.2889, 0.2525], ["O", 0.7984, 0.4156, 0.8302], ["O", 0.2024, 0.7769, 0.7026], ["O", 0.8866, 0.9797, 0.8566], ["O", 0.9915, 0.8644, 0.4917], ["O", 0.6771, 0.2397, 0.6359], ["O", 0.0594, 0.4805, 0.7654], ["Y", 0.4244, 0.5679, 0.3244], ["O", 0.1468, 0.0445, 0.35], ["Y", 0.5583, 0.7025, 0.7493], ["O", 0.4814, 0.3011, 0.26], ["O", 0.644, 0.9547, 0.7438], ["O", 0.9883, 0.1885, 0.228], ["Y", 0.794, 0.133, 0.4342], ["O", 0.2823, 0.4405, 0.4752], ["Ta", 0.4625, 0.4729, 0.6591], ["O", 0.4288, 0.9453, 0.4676], ["Y", 0.9734, 0.4704, 0.4997], ["O", 0.4639, 0.5041, 0.5469], ["O", 0.0716, 0.2757, 0.6907], ["O", 0.2091, 0.4978, 0.3487], ["Ta", 0.3474, 0.2006, 0.3105], ["O", 0.5772, 0.3959, 0.6502], ["O", 0.7783, 0.823, 0.5662], ["Ta", 0.1358, 0.8863, 0.7368], ["O", 0.3378, 0.3383, 0.3481], ["O", 0.447, 0.1487, 0.3608], ["Ta", 0.6797, 0.0628, 0.6838], ["O", 0.8242, 0.9678, 0.3002], ["Y", 0.846, 0.791, 0.8165], ["O", 0.8922, 0.2293, 0.822], ["O", 0.7923, 0.2248, 0.7219], ["O", 0.9787, 0.3282, 0.437], ["O", 0.9584, 0.4796, 0.6541], ["O", 0.2313, 0.014, 0.4529], ["O", 0.4916, 0.9969, 0.672], ["Ta", 0.1263, 0.8727, 0.3021], ["O", 0.5317, 0.3441, 0.8652], ["Ta", 0.7651, 0.3327, 0.3212], ["O", 0.8015, 0.036, 0.5113], ["Y", 0.1715, 0.4985, 0.691], ["O", 0.307, 0.4887, 0.2474], ["Ta", 0.2432, 0.3992, 0.5516], ["O", 0.6206, 0.7882, 0.8361], ["Ta", 0.3605, 0.7988, 0.6489], ["Ta", 0.6447, 0.2206, 0.552], ["O", 0.0501, 0.7974, 0.3753], ["O", 0.7065, 0.44, 0.3511], ["Y", 0.0918, 0.3869, 0.2735], ["O", 0.4147, 0.477, 0.7287], ["H", 0.6425, 0.133, 0.2365], ["H", 0.3345, 0.4521, 0.218], ["H", 0.6473, 0.9959, 0.2293], ["H", 0.5687, 0.3057, 0.251], ["H", 0.5281, 0.1128, 0.864], ["H", 0.5735, 0.7371, 0.8677], ["H", 0.9735, 0.0612, 0.8565], ["H", 0.5568, 0.3902, 0.8996]]}, "definitions": "The barrier for holes is the channel's valence edge less the insulator's, and that for electrons is the insulator's conduction edge less the channel's. By our own rule, the glass's valence edge passes over one filled level for every 20 anions, which in oxides usually puts it 0.2 to 0.7 eV under the highest, and with nitrogen can put it further. Its conduction edge passes over up to as many empty levels that are spread over fewer than ten atoms.", "run_times": ["r²SCAN and HSE06 on the channel in our DFT code, 2 runs (3 to 12 atoms): 24 to 45 s each on 16 vCPUs (AMD EPYC, Intel Xeon).", "melt, quench and vibrations of the glass with PET-MAD, 6 runs (96 atoms): 1,339 to 1,531 s each on 4 vCPUs (AMD EPYC).", "r²SCAN relaxation of the glass in our DFT code, 6 runs (96 atoms): 94 to 526 s each on 16 vCPUs (AMD EPYC, Intel Xeon).", "levels of the glass in our DFT code, once with HSE06 and twice with dielectric-dependent PBE0, 6 runs (96 atoms): 187 to 313 s each on 16 vCPUs (AMD EPYC, Intel Xeon).", "melt and quench of the film with PET-MAD, 16 runs (126 atoms): 1,295 to 3,818 s each on 4 vCPUs (AMD EPYC).", "relaxation of the sheet on the film with PET-MAD and D3, 16 runs (162 atoms): 469 to 949 s each on 4 vCPUs (AMD EPYC).", "r²SCAN+rVV10 relaxation of the stack in our DFT code, 16 runs (162 atoms): 74 to 158 s each on 16 vCPUs (AMD EPYC)."]}